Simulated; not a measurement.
{"formula": "Cs2PdSe8", "space_group": "I4_1/acd", "property": "relaxed structure and ground state", "method": {"name": "optB88-vdW", "program": "VASP 6.6.1", "in_general": "The crystal is relaxed with density functional theory in VASP, a plane-wave PAW code, using optB88-vdW, a nonlocal van der Waals functional, with spin. DFT starts from a learned potential's guess (PET-MAD or PET-OMat) where that lies near the starting structure, and from the starting structure too where the guess goes far. A few collinear magnetic orders are tried wherever a moment survives, and the relaxation keeps the starting symmetry unless such an order lowers it. All this is at 0 K, for perfectly ordered crystals, without zero-point energy, spin–orbit coupling or a Hubbard U. VASP gives the energies, forces and stresses, and our own optimiser moves the atoms and the cell, with the stress corrected for the finite cutoff."}, "values": {"volume_Å3_per_atom": 33.37, "density_g_per_cm3": 4.54, "formation_energy_eV_per_atom": -0.513, "band_gap_eV": 1.04, "least_direct_gap_eV": 1.04, "magnetic_order": "none"}, "structure": {"origin_choice": 2, "cell": {"a": 15.077, "c": 12.919}, "sites": [["Cs", "16f", 0.1131, 0.3631, 0.125], ["Pd", "8a", 0, 0.25, 0.375], ["Se", "32g", 0.0329, 0.0896, 0.8858], ["Se", "32g", 0.0956, 0.0029, 0.3443]], "relaxed_in": "optB88-vdW", "starting_structure": "a calculated one from the Materials Project", "before_relaxation": {"space_group": "I4_1/acd", "origin_choice": 2, "cell": {"a": 15.221, "c": 13.165}, "sites": [["Cs", "16f", 0.1156, 0.3656, 0.125], ["Pd", "8a", 0, 0.25, 0.375], ["Se", "32g", 0.0289, 0.0917, 0.8841], ["Se", "32g", 0.0928, 0.0047, 0.3404]]}}, "notes_on_the_results": {"notes": ["Relaxed Cs₂PdSe₈: space group I4_1/acd, 44 atoms in the primitive cell, 33.37 Å³ per atom, 4.54 g/cm³", "Neighbours: Cs has 10 Se at 3.63 to 4.16 Å and 2 Pd at 4.03 Å [2 more Se at 4.69 Å]. Pd has 4 Se at 2.47 Å [PdSe₄ square]. Se1 has 1 Se at 2.40 Å, 1 Pd at 2.47 Å (Se–Se–Pd 111°) and 3 Cs (1 at 3.63, 1 at 3.65 and 1 at 3.86 Å). Se2 has 2 Se at 2.40 and 2.44 Å (104° apart) and 2 Cs at 3.81 and 4.16 Å.", "Formation energy: −0.513 eV per atom, from bcc Cs (space group Im-3m), fcc Pd (space group Fm-3m, ferromagnetic in optB88-vdW, unlike the real metal) and trigonal Se (space group P3_121).", "Magnetism: no moments survive from a start with parallel spins.", "Band gap (optB88-vdW): 1.04 eV, direct, at a point near k = (1, 0, 0.07). Here k is in the reciprocal axes of the conventional cell."]}, "run_times": {"this_calculation": ["The learned potential PET-MAD, first guess at the structure, which DFT may not use (44 atoms): 11 s on 4 vCPUs (Intel Xeon).", "VASP, optB88-vdW single point, 2 runs (44 atoms): 4.6 min (4 k-points, spin-polarised, light settings) and 10 min (3×3×3 k-mesh) on 32 vCPUs.", "The learned potential PET-OMat, finite-difference Hessian to precondition DFT's relaxation (44 atoms): 10 s on 4 vCPUs (AMD EPYC).", "VASP, optB88-vdW relaxation (44 atoms, 4 k-points, 6 steps): 28 min on 32 vCPUs (AMD EPYC).", "VASP, optB88-vdW single point with band energies (44 atoms, 2×2×2 k-mesh, bands at 51 k-points): 39 min on 32 vCPUs (Intel Xeon).", "Together these used 43 vCPU-hours."]}}